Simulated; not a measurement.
{"formula": "TlCuAsO4", "space_group": "C2/c", "property": "infrared spectrum", "method": {"name": "r²SCAN, from the harmonic vibrations at Γ and the Born charges, with those charges from Berry phases, and with the electronic permittivity in HSE06", "program": "dft", "known_error": "In our tests of r²SCAN on 200 measured infrared and Raman lines of 41 crystals, half of the frequencies were within 1.6% and nine in ten within 7%, soft ones worst, but no intensity was compared with a measurement; none of those tests was on a magnet."}, "notes": ["In our tests HSE06's electronic permittivity was 5% below the measured one in MnO, and 7 to 25% below PBEsol+U's in four oxides.", "By symmetry, the optical modes are 21Ag + 21Bg, seen in Raman spectra alone; and 20Au + 19Bu, seen in infrared spectra alone.", "Only a few kinds of bond are examined in naming a mode's motion, so it may also stretch others.", "The lines are at their harmonic, transverse frequencies. Stability away from Γ wasn't calculated. Intensities are areas, averaged over directions and for a mole of the formula as it's written. A relative one has the largest as 100, and is null where symmetry forbids the line. Brackets give the direction of the field that is absorbed. Only the main shares of the kinetic energy are given.", "The values leave out spin–orbit coupling.", "The remaining notes are on the crystal's structure and ground state.", "r²SCAN can choose the wrong magnetic order, or give one to a crystal that really has none."], "caution": "Some of these results are doubtful; see the notes after them.", "values": {"infrared_active_lines": 39, "strongest_line_cm-1": 852, "its_intensity_km_per_mol": 489, "total_intensity_km_per_mol": 3383, "highest_polar_longitudinal_frequency_cm-1": 900, "lines": [{"frequency_cm-1": 22, "symmetry": "Ag", "relative_intensity": null, "raman_active": true, "kinetic_energy": "Tl 29%, As 26%, Cu 24%"}, {"frequency_cm-1": 24, "symmetry": "Bg", "relative_intensity": null, "raman_active": true, "kinetic_energy": "Tl 52%, As 17%, Cu 16%"}, {"frequency_cm-1": 33, "symmetry": "Bu (⊥ b)", "relative_intensity": 0, "raman_active": false, "kinetic_energy": "Tl 97%"}, {"frequency_cm-1": 37, "symmetry": "Au (∥ b)", "relative_intensity": 0, "raman_active": false, "kinetic_energy": "Tl 91%"}, {"frequency_cm-1": 39, "symmetry": "Ag", "relative_intensity": null, "raman_active": true, "kinetic_energy": "Tl 93%"}, {"frequency_cm-1": 40, "symmetry": "Bg", "relative_intensity": null, "raman_active": true, "kinetic_energy": "Tl 74%"}, {"frequency_cm-1": 46, "symmetry": "Bg", "relative_intensity": null, "raman_active": true, "kinetic_energy": "Tl 48%, Cu 20%, As 17%"}, {"frequency_cm-1": 53, "symmetry": "Au (∥ b)", "relative_intensity": 4, "raman_active": false, "kinetic_energy": "Tl 52%, Cu 17%, As 16%"}, {"frequency_cm-1": 57, "symmetry": "Bg", "relative_intensity": null, "raman_active": true, "kinetic_energy": "Tl 77%"}, {"frequency_cm-1": 58, "symmetry": "Ag", "relative_intensity": null, "raman_active": true, "kinetic_energy": "Tl 91%"}, {"frequency_cm-1": 60, "symmetry": "Bu (⊥ b)", "relative_intensity": 4, "raman_active": false, "kinetic_energy": "Tl 48%, Cu 20%, As 16%"}, {"frequency_cm-1": 62, "symmetry": "Au (∥ b)", "relative_intensity": 0, "raman_active": false, "kinetic_energy": "Tl 94%"}, {"frequency_cm-1": 62, "symmetry": "Ag", "relative_intensity": null, "raman_active": true, "kinetic_energy": "Tl 77%"}, {"frequency_cm-1": 76, "symmetry": "Bu (⊥ b)", "relative_intensity": 8, "raman_active": false, "kinetic_energy": "Tl 48%, O 19%, Cu 18%"}, {"frequency_cm-1": 86, "symmetry": "Bg", "relative_intensity": null, "raman_active": true, "kinetic_energy": "Tl 43%, Cu 20%, O 20%"}, {"frequency_cm-1": 103, "symmetry": "Ag", "relative_intensity": null, "raman_active": true, "kinetic_energy": "Cu 44%, O 38%, As 16%"}, {"frequency_cm-1": 103, "symmetry": "Au (∥ b)", "relative_intensity": 0, "raman_active": false, "kinetic_energy": "Cu 65%, O 31%"}, {"frequency_cm-1": 108, "symmetry": "Ag", "relative_intensity": null, "raman_active": true, "kinetic_energy": "O 42%, As 29%, Cu 22%", "motion": "shifts AsO₄ groups"}, {"frequency_cm-1": 108, "symmetry": "Au (∥ b)", "relative_intensity": 0, "raman_active": false, "kinetic_energy": "O 50%, As 42%", "motion": "shifts AsO₄ groups"}, {"frequency_cm-1": 116, "symmetry": "Bg", "relative_intensity": null, "raman_active": true, "kinetic_energy": "O 65%, As 31%", "motion": "shifts AsO₄ groups"}, {"frequency_cm-1": 118, "symmetry": "Bu (⊥ b)", "relative_intensity": 0, "raman_active": false, "kinetic_energy": "O 67%, As 30%", "motion": "shifts AsO₄ groups"}, {"frequency_cm-1": 138, "symmetry": "Au (∥ b)", "relative_intensity": 2, "raman_active": false, "kinetic_energy": "O 50%, Cu 47%"}, {"frequency_cm-1": 139, "symmetry": "Ag", "relative_intensity": null, "raman_active": true, "kinetic_energy": "O 49%, Cu 48%"}, {"frequency_cm-1": 151, "symmetry": "Bu (⊥ b)", "relative_intensity": 1, "raman_active": false, "kinetic_energy": "O 88%", "motion": "turns AsO₄ groups"}, {"frequency_cm-1": 157, "symmetry": "Bg", "relative_intensity": null, "raman_active": true, "kinetic_energy": "O 88%", "motion": "turns AsO₄ groups"}, {"frequency_cm-1": 162, "symmetry": "Bu (⊥ b)", "relative_intensity": 4, "raman_active": false, "kinetic_energy": "Cu 66%, As 20%"}, {"frequency_cm-1": 162, "symmetry": "Bg", "relative_intensity": null, "raman_active": true, "kinetic_energy": "Cu 68%, As 20%"}, {"frequency_cm-1": 186, "symmetry": "Au (∥ b)", "relative_intensity": 0, "raman_active": false, "kinetic_energy": "O 46%, As 40%"}, {"frequency_cm-1": 188, "symmetry": "Ag", "relative_intensity": null, "raman_active": true, "kinetic_energy": "As 54%, O 42%", "motion": "shifts AsO₄ groups"}, {"frequency_cm-1": 192, "symmetry": "Ag", "relative_intensity": null, "raman_active": true, "kinetic_energy": "O 62%, Cu 31%"}, {"frequency_cm-1": 192, "symmetry": "Au (∥ b)", "relative_intensity": 0, "raman_active": false, "kinetic_energy": "O 51%, As 26%, Cu 21%"}, {"frequency_cm-1": 226, "symmetry": "Bg", "relative_intensity": null, "raman_active": true, "kinetic_energy": "O 84%, Cu 15%", "motion": "turns AsO₄ groups"}, {"frequency_cm-1": 228, "symmetry": "Bu (⊥ b)", "relative_intensity": 3, "raman_active": false, "kinetic_energy": "O 80%, Cu 18%", "motion": "turns AsO₄ groups"}, {"frequency_cm-1": 232, "symmetry": "Ag", "relative_intensity": null, "raman_active": true, "kinetic_energy": "O 82%", "motion": "turns AsO₄ groups"}, {"frequency_cm-1": 234, "symmetry": "Au (∥ b)", "relative_intensity": 6, "raman_active": false, "kinetic_energy": "O 71%, Cu 21%"}, {"frequency_cm-1": 243, "symmetry": "Ag", "relative_intensity": null, "raman_active": true, "kinetic_energy": "O 53%, Cu 46%"}, {"frequency_cm-1": 247, "symmetry": "Au (∥ b)", "relative_intensity": 15, "raman_active": false, "kinetic_energy": "O 66%, Cu 29%"}, {"frequency_cm-1": 258, "symmetry": "Bu (⊥ b)", "relative_intensity": 7, "raman_active": false, "kinetic_energy": "O 66%, As 26%"}, {"frequency_cm-1": 259, "symmetry": "Bg", "relative_intensity": null, "raman_active": true, "kinetic_energy": "O 67%, As 26%"}, {"frequency_cm-1": 270, "symmetry": "Bg", "relative_intensity": null, "raman_active": true, "kinetic_energy": "O 55%, Cu 43%"}, {"frequency_cm-1": 271, "symmetry": "Bu (⊥ b)", "relative_intensity": 44, "raman_active": false, "kinetic_energy": "O 61%, Cu 37%"}, {"frequency_cm-1": 278, "symmetry": "Bu (⊥ b)", "relative_intensity": 2, "raman_active": false, "kinetic_energy": "As 40%, Cu 34%, O 26%"}, {"frequency_cm-1": 281, "symmetry": "Bg", "relative_intensity": null, "raman_active": true, "kinetic_energy": "As 39%, Cu 34%, O 26%"}, {"frequency_cm-1": 294, "symmetry": "Ag", "relative_intensity": null, "raman_active": true, "kinetic_energy": "O 72%, As 18%", "motion": "bends AsO₄ groups"}, {"frequency_cm-1": 295, "symmetry": "Au (∥ b)", "relative_intensity": 0, "raman_active": false, "kinetic_energy": "O 74%, As 17%", "motion": "bends AsO₄ groups"}, {"frequency_cm-1": 297, "symmetry": "Au (∥ b)", "relative_intensity": 0, "raman_active": false, "kinetic_energy": "O 45%, Cu 29%, As 26%"}, {"frequency_cm-1": 298, "symmetry": "Ag", "relative_intensity": null, "raman_active": true, "kinetic_energy": "O 46%, Cu 28%, As 26%"}, {"frequency_cm-1": 309, "symmetry": "Bu (⊥ b)", "relative_intensity": 4, "raman_active": false, "kinetic_energy": "O 68%, Cu 26%", "motion": "bends AsO₄ groups"}, {"frequency_cm-1": 311, "symmetry": "Bg", "relative_intensity": null, "raman_active": true, "kinetic_energy": "O 74%, Cu 21%", "motion": "bends AsO₄ groups"}, {"frequency_cm-1": 365, "symmetry": "Ag", "relative_intensity": null, "raman_active": true, "kinetic_energy": "O 76%, As 24%", "motion": "bends AsO₄ groups"}, {"frequency_cm-1": 367, "symmetry": "Au (∥ b)", "relative_intensity": 0, "raman_active": false, "kinetic_energy": "O 76%, As 24%", "motion": "bends AsO₄ groups"}, {"frequency_cm-1": 380, "symmetry": "Bg", "relative_intensity": null, "raman_active": true, "kinetic_energy": "O 50%, As 27%, Cu 23%", "motion": "bends AsO₄ groups"}, {"frequency_cm-1": 381, "symmetry": "Bu (⊥ b)", "relative_intensity": 37, "raman_active": false, "kinetic_energy": "O 52%, As 26%, Cu 22%", "motion": "bends AsO₄ groups"}, {"frequency_cm-1": 428, "symmetry": "Bg", "relative_intensity": null, "raman_active": true, "kinetic_energy": "O 96%", "motion": "bends AsO₄ groups"}, {"frequency_cm-1": 429, "symmetry": "Bu (⊥ b)", "relative_intensity": 0, "raman_active": false, "kinetic_energy": "O 96%", "motion": "bends AsO₄ groups"}, {"frequency_cm-1": 496, "symmetry": "Au (∥ b)", "relative_intensity": 2, "raman_active": false, "kinetic_energy": "O 90%", "motion": "bends AsO₄ groups"}, {"frequency_cm-1": 496, "symmetry": "Ag", "relative_intensity": null, "raman_active": true, "kinetic_energy": "O 89%", "motion": "bends AsO₄ groups"}, {"frequency_cm-1": 503, "symmetry": "Au (∥ b)", "relative_intensity": 13, "raman_active": false, "kinetic_energy": "O 78%, Cu 15%", "motion": "bends AsO₄ groups"}, {"frequency_cm-1": 503, "symmetry": "Ag", "relative_intensity": null, "raman_active": true, "kinetic_energy": "O 79%", "motion": "bends AsO₄ groups"}, {"frequency_cm-1": 509, "symmetry": "Bu (⊥ b)", "relative_intensity": 79, "raman_active": false, "kinetic_energy": "O 79%, Cu 16%", "motion": "bends AsO₄ groups"}, {"frequency_cm-1": 525, "symmetry": "Bg", "relative_intensity": null, "raman_active": true, "kinetic_energy": "O 90%", "motion": "bends AsO₄ groups"}, {"frequency_cm-1": 525, "symmetry": "Bu (⊥ b)", "relative_intensity": 0, "raman_active": false, "kinetic_energy": "O 90%", "motion": "bends AsO₄ groups"}, {"frequency_cm-1": 542, "symmetry": "Bg", "relative_intensity": null, "raman_active": true, "kinetic_energy": "O 83%", "motion": "bends AsO₄ groups"}, {"frequency_cm-1": 567, "symmetry": "Ag", "relative_intensity": null, "raman_active": true, "kinetic_energy": "O 86%", "motion": "bends AsO₄ groups"}, {"frequency_cm-1": 567, "symmetry": "Au (∥ b)", "relative_intensity": 85, "raman_active": false, "kinetic_energy": "O 86%", "motion": "bends AsO₄ groups"}, {"frequency_cm-1": 700, "symmetry": "Bu (⊥ b)", "relative_intensity": 88, "raman_active": false, "kinetic_energy": "O 86%", "motion": "stretches As–O antisymmetrically"}, {"frequency_cm-1": 702, "symmetry": "Au (∥ b)", "relative_intensity": 0, "raman_active": false, "kinetic_energy": "O 85%", "motion": "stretches As–O antisymmetrically"}, {"frequency_cm-1": 702, "symmetry": "Ag", "relative_intensity": null, "raman_active": true, "kinetic_energy": "O 85%", "motion": "stretches As–O antisymmetrically"}, {"frequency_cm-1": 708, "symmetry": "Bg", "relative_intensity": null, "raman_active": true, "kinetic_energy": "O 85%", "motion": "stretches As–O antisymmetrically"}, {"frequency_cm-1": 791, "symmetry": "Ag", "relative_intensity": null, "raman_active": true, "kinetic_energy": "O 88%", "motion": "stretches As–O antisymmetrically"}, {"frequency_cm-1": 791, "symmetry": "Au (∥ b)", "relative_intensity": 70, "raman_active": false, "kinetic_energy": "O 88%", "motion": "stretches As–O antisymmetrically"}, {"frequency_cm-1": 794, "symmetry": "Bu (⊥ b)", "relative_intensity": 66, "raman_active": false, "kinetic_energy": "O 90%", "motion": "stretches As–O"}, {"frequency_cm-1": 800, "symmetry": "Bg", "relative_intensity": null, "raman_active": true, "kinetic_energy": "O 89%", "motion": "stretches As–O"}, {"frequency_cm-1": 802, "symmetry": "Au (∥ b)", "relative_intensity": 29, "raman_active": false, "kinetic_energy": "O 93%", "motion": "stretches As–O"}, {"frequency_cm-1": 802, "symmetry": "Ag", "relative_intensity": null, "raman_active": true, "kinetic_energy": "O 92%", "motion": "stretches As–O"}, {"frequency_cm-1": 807, "symmetry": "Bu (⊥ b)", "relative_intensity": 14, "raman_active": false, "kinetic_energy": "O 86%", "motion": "stretches As–O antisymmetrically"}, {"frequency_cm-1": 810, "symmetry": "Bg", "relative_intensity": null, "raman_active": true, "kinetic_energy": "O 90%", "motion": "stretches As–O"}, {"frequency_cm-1": 852, "symmetry": "Bu (⊥ b)", "relative_intensity": 100, "raman_active": false, "kinetic_energy": "O 84%, As 15%", "motion": "stretches As–O"}, {"frequency_cm-1": 878, "symmetry": "Ag", "relative_intensity": null, "raman_active": true, "kinetic_energy": "O 81%, As 19%", "motion": "stretches As–O antisymmetrically"}, {"frequency_cm-1": 878, "symmetry": "Bg", "relative_intensity": null, "raman_active": true, "kinetic_energy": "O 80%, As 20%", "motion": "stretches As–O antisymmetrically"}, {"frequency_cm-1": 884, "symmetry": "Au (∥ b)", "relative_intensity": 0, "raman_active": false, "kinetic_energy": "O 80%, As 20%", "motion": "stretches As–O antisymmetrically"}]}, "structure": {"cell": {"a": 6.904, "b": 7.112, "c": 18.327, "beta": 93.1}, "sites": [["Tl", "8f", -0.0004, 0.2029, 0.0624], ["Cu", "8f", 0.249, 0.0768, 0.7496], ["As", "8f", 0.0227, 0.3266, 0.8543], ["O", "8f", 0.1087, 0.1271, 0.6592], ["O", "8f", 0.1088, 0.473, 0.1602], ["O", "8f", 0.131, 0.3323, 0.9374], ["O", "8f", 0.1949, 0.3266, 0.7881]], "relaxed_in": "r²SCAN", "starting_structure": "a calculated one from the Materials Project"}, "ground_state": {"method": "r²SCAN", "program": "dft", "energy_above_hull_meV_per_atom": 0, "magnetic_order": "antiferromagnetic"}, "notes_on_the_results": {"notes": ["The second strongest line, at 700 cm⁻¹, is 88% as strong as the strongest, so a small error could make them change places.", "The Born charges, as means over directions and each element's atoms, are 1.79 for Tl, 1.79 for Cu, 3.65 for As and −1.81 for O. A line's dipole needn't follow from the mean Born charges, since their principal values run from 0.70 to 2.67 for Cu and from −2.77 to −1.07 for O.", "The remaining notes are on the crystal's structure and ground state.", "Without a U, the gap in r²SCAN of a compound with moments on an open d shell can be several times too narrow."]}, "run_times": {"this_property": ["r²SCAN finite-difference Γ-point phonons with their ground state (28 atoms, 32 k-points, spin-polarised): 15 min on 16 vCPUs (AMD EPYC).", "r²SCAN single point with Berry-phase polarisation, 43 runs (28 atoms, 72 k-points, spin-polarised): 34 s to 2.1 min each on 16 vCPUs, summing to 57 min.", "HSE06 single point (28 atoms, 15 k-points, spin-polarised): 2.0 min on 16 vCPUs (Intel Xeon).", "HSE06 DFPT permittivity and Born charges with their ground state (28 atoms, 15 k-points, further k-points of its own for the field's response, spin-polarised): 15 min on 32 vCPUs (Intel Xeon).", "Together these used 28 vCPU-hours."]}}